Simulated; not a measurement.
{"formula": "BaRu2Xe5F22", "space_group": "Fmmm", "property": "Bader charges", "method": {"name": "r²SCAN, with Bader's analysis of the density", "program": "our DFT code", "known_error": "In our tests on over 100 crystals, our DFT code's and VASP's mean charges of an element differed by 0.01 e in the median, and by about 0.3 e at most, in perchlorates, where our DFT code's match a calculation with all the electrons."}, "notes": ["A Bader charge is not an oxidation state: in a salt it's usually smaller, and in an alloy it also counts how the atoms share the space.", "Our own script averages the atoms' charges, and gives any maximum of the density on a bond between two like atoms of a non-metal or metalloid to those atoms.", "The values leave out spin–orbit coupling.", "The remaining notes are on the crystal's structure and ground state.", "The magnetic orders were compared without spin–orbit coupling, which is strong on Ru, and can change which is lowest.", "r²SCAN can choose the wrong magnetic order, or give one to a crystal that really has none."], "caution": "The crystal's structure or ground state is in some doubt; see the notes after the results.", "structure": {"cell": {"a": 12.15, "b": 13.731, "c": 13.65}, "sites": [["Ba", "4a", 0, 0, 0], ["Ru", "8d", 0.25, 0, 0.25], ["Xe", "4b", 0, 0, 0.5], ["Xe", "8c", 0, 0.25, 0.25], ["Xe", "8e", 0.25, 0.25, 0], ["F", "8h", 0, 0.3539, 0], ["F", "16m", 0, 0.1784, 0.121], ["F", "16n", 0.1232, 0, 0.1717], ["F", "16o", 0.1857, 0.1149, 0], ["F", "32p", 0.1862, 0.0961, 0.3279]], "relaxed_in": "r²SCAN", "starting_structure": "a calculated one from the Materials Project"}, "values": {"mean_charges_e": {"Ba": 1.82, "Ru": 2.54, "Xe": 1.26, "F": -0.6}, "mean_basin_volumes_Å3": {"Ba": 23.0, "Ru": 9.3, "Xe": 33.7, "F": 15.6}}, "ground_state": {"method": "r²SCAN", "program": "our DFT code", "energy_above_hull_meV_per_atom": 0, "magnetic_order": "ferromagnetic", "kind_of_order_is_decided_in_this_method": false}, "notes_on_the_results": {"notes": ["The basins leave out 3% of the cell, where the density is under 0.001 electrons per bohr³.", "The remaining notes are on the crystal's structure and ground state.", "The magnetic order is undecided, since the lowest states are too close to rank with confidence.", "The gap depends on the order: in r²SCAN and on the same k-points, another state, with opposed spins and no net moment, has a gap that is 0.06 eV wider.", "Without a U, the gap in r²SCAN of a compound with moments on an open d shell can be several times too narrow."]}, "run_times": {"this_property": ["Our DFT code, r²SCAN single point with Bader charges (30 atoms, 4×4×4 k-mesh, spin-polarised): 49 s on 16 vCPUs (AMD EPYC)."]}}